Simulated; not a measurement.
{"formula": "Ag2VF6", "space_group": "P2_1/c", "property": "magnetic ordering temperature, exchange couplings and magnons", "method": {"name": "r²SCAN+U (U = 1 eV on V) fit to collinear orders' energies, with a classical Monte Carlo", "program": "The DFT code and UppASD 6.0.2", "known_error": "On oxides and fluorides with a U it was mostly too low, and came within a quarter of the measured ordering temperature for 7 of 9 in our first test but only 1 of 11 in a second, where it gave 0.1 to 2 times the measured one, and it was far too high for a ferromagnetic iodide."}, "notes": ["These values belong to the calculated collinear order, which may well not be the real one, and another order would have others.", "The couplings are from the energies of collinear orders, with the relaxed crystal held. 18 runs were made, in cells of up to 36 atoms. The k-meshes have 20 to 40 points.", "The Curie–Weiss temperature is much rougher than an ordering temperature, and can have the wrong sign where couplings compete.", "A coupling's neighbours are the number of such pairs that an atom of its first site has, on average.", "With the same couplings, quantum spins S would have mean-field and Curie–Weiss temperatures (S + 1)/S times as large as these classical ones.", "With a U the couplings and magnons may still be too strong. Classical spins order too low, which can hide that in the temperature.", "The remaining notes are on the crystal's structure and ground state.", "In our tests on five chlorides and bromides, the gap in r²SCAN with a U was up to 1.5 eV too narrow. We have tested no fluoride, whose gap may be several eV too narrow.", "r²SCAN+U can choose the wrong magnetic order, or give one to a crystal that really has none.", "A U can give moments to a compound with one d electron that really has none, as it does the metal SrVO₃, and VO₂, whose ions really pair."], "caution": "The crystal's structure or ground state is in some doubt; see the notes after the results.", "structure": {"cell": {"a": 6.113, "b": 7.126, "c": 7.291, "beta": 129.52}, "sites": [["Ag", "4e", 0.2976, 0.0721, 0.6233], ["V", "2a", 0, 0, 0], ["F", "4e", 0.1782, 0.7337, 0.6185], ["F", "4e", 0.1895, 0.0387, 0.8902], ["F", "4e", 0.3002, 0.1124, 0.2902]], "relaxed_in": "r²SCAN+U (U = 1 eV on V)", "starting_structure": "a calculated one from the Alexandria database"}, "values": {"curie_temperature_K": 1.4, "mean_field_temperature_K": 1.9, "curie_weiss_temperature_K": 1.9, "model_keeps_the_order": true, "magnon_bandwidth_meV": 1.9, "spin_wave_stiffness_meV_Å2": 4.1, "exchange_stiffness_pJ_per_m": 0.01, "mean_spins_with_what_they_induce_μB": {"V": 1.0}, "chief_couplings": [{"pair": "V–V", "distance_Å": 5.1, "neighbours": 4, "J_meV": 0.1}, {"pair": "V–V", "distance_Å": 5.81, "neighbours": 2, "J_meV": 0.03}, {"pair": "V–V", "distance_Å": 5.92, "neighbours": 4, "J_meV": 0.0}, {"pair": "V–V", "distance_Å": 6.11, "neighbours": 2, "J_meV": 0.01}, {"pair": "V–V", "distance_Å": 7.13, "neighbours": 2, "J_meV": 0.02}, {"pair": "V–V", "distance_Å": 7.29, "neighbours": 2, "J_meV": 0.0}, {"pair": "V–V", "distance_Å": 9.2, "neighbours": 2, "J_meV": 0.0}]}, "ground_state": {"method": "r²SCAN+U", "program": "dft", "energy_above_hull_meV_per_atom": 7, "magnetic_order": "ferromagnetic", "kind_of_order_is_decided_in_this_method": false}, "notes_on_the_results": {"notes": ["They are fitted to E = −Σ J e·e over pairs of unit vectors, so a positive J favours parallel spins. There are 7 couplings, out to 9.2 Å, which take in those of longer bonds. The fit has no separate term for 2 bonds within that reach, the shortest at 9.20 Å, so their couplings are either missing or taken in by others. The fit misses the energies by 0.00 meV per spin, where those energies span 0.46 meV per spin.", "All of one atom's couplings add up to: V +0.50 meV.", "In the model this order is stable against every small turn, so no spiral, canting or other order lies lower.", "The magnons are from linear spin-wave theory without anisotropy. Their stiffness is the geometric mean of three principal values that run from 1.6 to 6.7 meV Å².", "The remaining notes are on the crystal's structure and ground state.", "The crystal lies 7 meV per atom above another structure of this formula, one from our own calculations in space group P-1.", "The magnetic order is undecided, since the lowest states are too close to rank with confidence.", "The gap depends on the order: in r²SCAN+U and on the same k-points, another state, with opposed spins and no net moment, has a gap that is 0.08 eV wider."]}, "run_times": {"this_property": ["r²SCAN+U single point, 17 runs (spin-polarised): from 12 s (36 atoms, 24 k-points) to 77 s (36 atoms, 20 k-points) on 16 vCPUs, summing to 8.7 min.", "r²SCAN+U single point (18 atoms, 40 k-points, spin-polarised): 14 s on 4 vCPUs (Intel Xeon).", "UppASD, classical Heisenberg Monte Carlo temperature scan with the model's ground state and spin waves (2 spins and 18 couplings per cell, supercells of some thousands of spins): 29 s on 16 vCPUs (AMD EPYC).", "Together these used 2.5 vCPU-hours."]}}